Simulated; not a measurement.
{"formula": "V2O3", "space_group": "P-1", "property": "magnetic ground state among collinear orders", "method": {"name": "r²SCAN+U (U = 1 eV on V)", "program": "dft", "known_error": "On oxides and halides with a U in our tests, it told rightly whether a magnet has a net moment or is an antiferromagnet in 158 of 184, missed measured ordered moments by 0.3 μB on average, and gave an order to 10 of 11 that really have none. Its competing phases and elements may have used any of our builds. Put on one zero, their energies agreed within 0.13 meV per atom in nine of ten, but about one magnetic run in fifty ended in another state."}, "notes": ["The moments are spins alone, and a site's is that within a sphere whose radius is about 0.4 of its atom's shortest bond.", "A label such as V6 counts that element's sites, in the structure's order.", "In our tests on oxides, the gap in r²SCAN with a U missed measured ones by 0.5 eV on average, and was about as often too wide as too narrow.", "With a U, an order of the d orbitals can distort a crystal far more than it really does."], "caution": "Some of these results are doubtful; see the notes after them.", "structure": {"cell": {"a": 3.026, "b": 7.525, "c": 13.039, "alpha": 98.7, "beta": 90.99, "gamma": 90.95}, "sites": [["V", "2i", 0.2341, 0.3205, 0.2797], ["V", "2i", 0.2435, 0.9545, 0.8855], ["V", "2i", 0.2436, 0.672, 0.2168], ["V", "2i", 0.2484, 0.3115, 0.9843], ["V", "2i", 0.2497, 0.3709, 0.5694], ["V", "2i", 0.2582, 0.0046, 0.601], ["O", "2i", 0.2342, 0.1864, 0.8269], ["O", "2i", 0.2365, 0.1318, 0.4739], ["O", "2i", 0.2404, 0.4537, 0.4248], ["O", "2i", 0.2524, 0.8538, 0.7112], ["O", "2i", 0.2525, 0.8817, 0.027], ["O", "2i", 0.2569, 0.5521, 0.0749], ["O", "2i", 0.2614, 0.7972, 0.3623], ["O", "2i", 0.2642, 0.2247, 0.1321], ["O", "2i", 0.2754, 0.4861, 0.7304]], "relaxed_in": "r²SCAN+U (U = 1 eV on V)", "starting_structure": "a calculated one from the Materials Project"}, "values": {"magnetic_order": "antiferromagnetic", "kind_of_order_is_decided_in_this_method": true, "net_moment_μB_per_formula_unit": 0.0, "site_moments_μB": {"V6": [1.5, -1.5], "V4": [1.51, -1.51], "V1": [1.49, -1.49], "V5": [1.5, -1.5], "V3": [1.45, -1.45], "V2": [1.48, -1.48]}, "list_of_orders": [{"order": "spins opposed in all of the V2–V4 pairs at 2.82 Å, all of the V5–V6 pairs at 2.85 Å, half of the V6–V6 pairs at 3.02 Å, all at 3.07 Å, none of the V1–V5 pairs at 3.70 Å, none of the V3–V4 pairs at 3.74 Å, all of the V1–V4 pairs at 3.90 Å and none of the V2–V4 pairs at 4.17 Å", "energy_meV_per_magnetic_atom": -39}, {"order": "spins opposed in all of the V2–V4 pairs at 2.82 Å, none of the V5–V6 pairs at 2.85 Å, half of the V6–V6 pairs at 3.02 Å, all at 3.07 Å, all of the V1–V5 pairs at 3.70 Å, none of the V3–V4 pairs at 3.74 Å, all of the V1–V4 pairs at 3.90 Å and none of the V2–V4 pairs at 4.17 Å", "energy_meV_per_magnetic_atom": -38}, {"order": "spins opposed in all of the V2–V4 pairs at 2.82 Å, none of the V5–V6 pairs at 2.85 Å, half of the V6–V6 pairs at 3.02 Å, all at 3.07 Å, none of the V1–V5 pairs at 3.70 Å, none of the V3–V4 pairs at 3.74 Å, all of the V1–V4 pairs at 3.90 Å and none of the V2–V4 pairs at 4.17 Å", "energy_meV_per_magnetic_atom": -38}, {"order": "the ground state's order (spins opposed in all of the V2–V4 pairs at 2.82 Å, all of the V5–V6 pairs at 2.85 Å, half of the V6–V6 pairs at 3.02 Å, all at 3.07 Å, none of the V1–V5 pairs at 3.70 Å, all of the V3–V4 pairs at 3.74 Å, none of the V1–V4 pairs at 3.90 Å and none of the V2–V4 pairs at 4.17 Å)", "energy_meV_per_magnetic_atom": -36}, {"order": "spins opposed in none of the V2–V4 pairs at 2.82 Å, none of the V5–V6 pairs at 2.85 Å, half of the V6–V6 pairs at 3.02 Å, all at 3.07 Å, none of the V1–V5 pairs at 3.70 Å, all of the V3–V4 pairs at 3.74 Å, all of the V1–V4 pairs at 3.90 Å and all of the V2–V4 pairs at 4.17 Å", "energy_meV_per_magnetic_atom": -22}, {"order": "parallel spins", "energy_meV_per_magnetic_atom": 0}]}, "ground_state": {"method": "r²SCAN+U", "program": "dft", "energy_above_hull_meV_per_atom": 33}, "notes_on_the_results": {"notes": ["By their coarse meshes of k-points, the list's energies can be several meV off.", "The crystal's relaxation began in space group P2_1/m with 30 atoms in the primitive cell, and didn't keep that symmetry.", "The crystal lies 33 meV per atom above another structure of this formula, a measured one (COD 1532125) in space group C2/c.", "Spins are opposed in all of the V2–V4 pairs at 2.80 Å and in all of the V5–V6 pairs at 2.85 Å. The pairs that O bridges at over 140° are V–O–V at 3.75 Å (144°), all opposed; and V–O–V at 3.84 to 4.20 Å (141 to 164°), all parallel.", "This is the lowest state found from 54 collinear starts. The list's distances and energies, per V, are from rougher runs with fewer k-points, on the structure to which parallel spins first relaxed. With the two compared states relaxed and with the full k-points, this state lies 47 meV per V below parallel spins. The order that is lowest in the list ends 1.7 meV per V above this one. The list leaves out further states, from −36 up.", "Parallel spins gain 19.0 meV per V by a distortion that changes the crystal's symmetry, to which an opposed order led, and the comparison allows for that.", "The electrons with a U may settle in several states, and this is the lowest that a search found in this cell. The orbitals with a U have less symmetry than the starting structure, and the atoms were free to follow."]}}